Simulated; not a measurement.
{"step": "AlH3I* + TiI3* → TiHI3* + AlH2I*", "face": "Al₃Ti(110)", "about": "Part of a network of reactions for the thermal atomic layer deposition of Al3Ti on itself. The slab was cut from the crystal at rev-vdW-DF2's lattice (a = 3.833, c = 8.610 Å), and is 8.1 Å thick, with its lowest 57% of atoms held and Al outermost. In rev-vdW-DF2 it had the lowest surface energy of 23 endings of 9 low-index faces that aren't polar, each in its smallest cell, at chemical potentials midway between those of the film's equilibria with its two neighbouring solids. In rev-vdW-DF2's tests of this slab with Cl, CO and an adatom, a finer k-mesh than the energies' moved an energy of adsorption by up to 0.03 eV (1.9%), a wider cell (where the site was the same) by 0.007 eV (0.5%), and more held layers by 0.07 eV (4.5%), where the percentages are of those energies' mean size.", "method": "Plane-wave PAW DFT in our DFT code. rev-vdW-DF2 made the structures and vibrations, from starts that learned potentials proposed, and r²SCAN+rVV10, optB88-vdW and RPBE are single points on those structures. optB88-vdW is close kin to rev-vdW-DF2, so their agreement shows little, and RPBE has no dispersion, so it binds large fragments too weakly. A star marks what is adsorbed. Each fragment is alone in its cell on a clean face, where a film that grows is crowded and rough. Energies are electronic, with no zero-point energy unless they say so. The slab is Al66Ti18, with its lowest 48 atoms held, in a cell of 1.40 nm² by 25 Å, with a dipole correction. Its k-mesh is 2×2 shifted for structures and 3×3 shifted for energies, which are extrapolated from a Gaussian smearing of 0.2 eV. Each energy had a search for lower electronic states. rev-vdW-DF2's also tested for a magnet, and the other methods have spin only where it found one. Wavenumbers are with the slab held still, so by the reduced mass the stretch of a bond to one of its atoms is too low, by up to about half where that atom is much the lighter. Reactants and products are each at their lowest found, and apart, from runs that aren't among those timed here. Atoms count as bonded within 1.22 times the sum of their covalent radii plus 0.1 Å, and hollows of different stacking aren't told apart.", "search": "The learned potential PET-MAD began 18 scans and 40 guesses with the bonds half made, and refined the lowest, which it also tried at 24 other places. Another learned potential climbed from 32 copies of the lowest tops. DFT tried 1 of the lowest paths, and a lower one may exist. Moves between sites and conformers are taken to be faster than the step. One calculator jumped between all these structures, which is the likely cause of any warning on its trajectory's energy.", "known_errors": ["Against 15 barriers of small molecules on Ru, Rh, Ir and NiAl, derived from measurements (three are those of functionals that match molecular beams, one of them RPBE), the mean absolute error was 0.41 eV (46% of the mean size) in rev-vdW-DF2, 0.50 (55%) in r²SCAN+rVV10, 0.35 (39%) in optB88-vdW and 0.16 (18%) in RPBE. On average rev-vdW-DF2 put the 7 from the gas 0.56 eV (77%) too low, the 5 splittings on the surface 0.29 eV (31%) too low and the 3 recombinations 0.28 eV (22%) too high. In rev-vdW-DF2, 29 differences between them of over 0.2 eV (0.87 on average) were 58% off, and 86% had the right sign. So rev-vdW-DF2 missed our pass mark (0.2 eV and 25%, with differences under 50% off and 85% right in sign). RPBE met it. Trends between faces are barely tested. No measured case had a halogen, a precursor or a large ligand, or was on Mo or a silicide.", "In all 26 whole reactions that were checked against tabulated enthalpies (of metal halides, carbonyls and RuO₄), all four methods put the way from the gaseous precursor to the film too far uphill, by a mean 1.6 to 1.9 eV a molecule (47% to 57% of the mean size). Their spread doesn't show this error, and how it's shared among the steps is unknown.", "A random 162 steps were searched again on PET-MAD alone, about three times as hard and from another seed. In rev-vdW-DF2 its top was over 0.1 eV lower (about 14% of a typical barrier) in 24, and that much higher in 11. Only 10 of the lower ones were converged saddles that lead to the products, and those were at most 0.5 eV lower.", "As a test of the program alone, VASP made r²SCAN+rVV10 single points on the same structures for 1099 steps of smaller fragments without spin. Its barriers differed from our DFT code's by a mean 0.004 eV (0.6% of their mean size), and by at most 0.03."], "outcome": "The top is a saddle that was converged on DFT's forces, with a negative curvature along its mode. DFT relaxations from its two sides gave the structures before and after it. Those could stop at 0.05 eV/Å, so either may be a shelf and no true minimum.", "top_above_the_reactants_eV": {"rev-vdW-DF2": 0.24, "r²SCAN+rVV10": 0.27, "optB88-vdW": 0.2, "RPBE": 0.29, "range": "0.09 eV, 36% of their mean size (0.07 eV without RPBE)"}, "reaction_energy_eV": {"rev-vdW-DF2": -0.37, "r²SCAN+rVV10": -0.3, "optB88-vdW": -0.4, "RPBE": -0.42, "range": "0.12 eV, 32% of their mean size (0.10 eV without RPBE)", "signs": "agree"}, "rates": {"about": "By transition-state theory, at kT/h over the highest in free energy of the top and the two sides, with no tunnelling, diffusion or count of equivalent paths. Where two fragments meet, a constant is per site, and is to be multiplied by both coverages. The adsorbate's atoms vibrate harmonically on a rigid slab, with imaginary modes and those under 50 cm⁻¹ raised to that, which understates the entropy of what is loosely bound.", "°C": [200, 300, 400], "forward": {"rev-vdW-DF2_zero_point_change_to_the_top_eV": -0.04, "rev-vdW-DF2_prefactor_over_the_top_at_300_°C_per_s": "3.2e+12", "log10_rate_constant_per_s": {"rev-vdW-DF2": [10.3, 10.7, 11.0], "r²SCAN+rVV10": [10.0, 10.5, 10.8], "optB88-vdW": [10.7, 11.1, 11.3], "RPBE": [9.8, 10.3, 10.6], "range": [0.9, 0.8, 0.7], "range_without_RPBE": [0.7, 0.6, 0.5]}}, "backward": {"rev-vdW-DF2_zero_point_change_to_the_top_eV": -0.07, "rev-vdW-DF2_prefactor_over_the_top_at_300_°C_per_s": "1.0e+13", "log10_rate_constant_per_s": {"rev-vdW-DF2": [7.2, 8.3, 9.0], "r²SCAN+rVV10": [7.7, 8.7, 9.4], "optB88-vdW": [7.2, 8.3, 9.1], "RPBE": [6.1, 7.4, 8.3], "range": [1.6, 1.3, 1.1], "range_without_RPBE": [0.5, 0.4, 0.4]}}}, "in_rev-vdW-DF2": {"apart": {"AlH3I*": "Al to 2 Al and 1 Ti; H to 1 Al (×2); H to 1 Al and 1 Ti", "TiI3*": "Ti to 4 Al and 1 Ti; I to 1 Al (×2); I to 2 Al", "AlH2I*": "Al to 4 Al and 1 Ti; H to 1 Al (×2)", "TiHI3*": "Ti to 4 Al and 1 Ti; H to 1 Al; I to 1 Al (×3)"}, "along_the_path": {"before": {"eV_against_the_top_on_the_structures_mesh": -0.01, "parting_Al1–H2_Å": 1.91, "forming_H2–Ti6_Å": 3.29, "bonded": "Al to 4 Al and 1 Ti; H to 1 Al (×3); I to 1 Al (×4); Ti to 4 Al and 1 Ti"}, "top": {"eV_against_the_top_on_the_structures_mesh": 0.0, "parting_Al1–H2_Å": 2.1, "forming_H2–Ti6_Å": 3.05, "bonded": "Al to 4 Al and 1 Ti; H to 1 Al (×3); I to 1 Al (×4); Ti to 4 Al and 1 Ti"}, "after": {"eV_against_the_top_on_the_structures_mesh": -0.59, "parting_Al1–H2_Å": 3.35, "forming_H2–Ti6_Å": 1.86, "bonded": "Al to 4 Al and 1 Ti; H to 1 Al (×3); I to 1 Al (×4); Ti to 4 Al and 1 Ti"}}, "at_the_top": {"bonds_to_the_slab_Å": {"Al1–Al(s)": [2.67, 2.75, 2.79, 2.96], "Al1–Ti(s)": [2.7], "H2–Al(s)": [1.69], "H3–Al(s)": [1.84], "H4–Al(s)": [1.76], "I5–Al(s)": [2.95], "Ti6–Ti(s)": [2.72], "Ti6–Al(s)": [2.93, 2.95, 2.98, 3.01], "I7–Al(s)": [2.75], "I8–Al(s)": [2.77], "I9–Al(s)": [3.01]}, "own_bonds_Å": {"Al1–H3": 1.76, "Al1–H4": 1.83, "Al1–I5": 2.68, "Ti6–I7": 2.83, "Ti6–I8": 2.78, "Ti6–I9": 2.69}, "bader_charge_e": -2.46, "bader_charges_e": {"Al1": 1.31, "H2": -0.77, "H3": -0.82, "H4": -0.82, "I5": -0.68, "Ti6": 1.07, "I7": -0.61, "I8": -0.6, "I9": -0.55}, "work_function_eV": {"clean": 4.3, "with_it": 4.62}, "d_band_centre_of_the_bonded_atoms_when_clean_eV": 1.23, "moment_of_the_cell_μB": 0.42, "largest_move_of_a_slab_atom_Å": 0.18, "wavenumbers_cm-1": "173i 21 32 34 41 44 57 63 71 83 88 95 109 181 189 217 239 287 301 521 615 719 874 1002 1236 1244 1470", "structure_Å": "Al1 0.00 0.00 1.31; H2 1.26 -1.64 1.68; H3 -1.12 -1.27 1.77; H4 -1.21 1.32 1.69; I5 1.66 1.38 2.89; Ti6 2.92 -4.20 1.50; I7 4.64 -6.06 2.76; I8 4.30 -2.16 2.81; I9 0.74 -5.19 2.73; Ti(s) 0.16 0.10 -1.39; Al(s) 1.54 2.20 0.06; Al(s) -1.28 -2.00 0.09; Al(s) -1.24 2.15 0.14; Al(s) 1.49 -1.99 0.04; Ti(s) 2.86 -4.19 -1.22; Al(s) 1.46 -6.36 0.05; Al(s) 4.24 -1.99 0.05; Al(s) 4.22 -6.40 0.07"}}, "doubts": ["Some of these results are doubtful; see the notes after them."], "notes_on_the_results": {"doubts": ["The top has a moment in r²SCAN+rVV10 that differs from rev-vdW-DF2's by over 2 μB, so that energy may include the slab's own magnetism."]}, "run_times": ["a search for a fragment's poses with the learned potential PET-MAD (89 atoms): 177 s on 16 vCPUs (AMD EPYC).", "a search for a step's saddles with the learned potential PET-MAD (93 atoms): 1,233 s on 16 vCPUs (AMD EPYC).", "rev-vdW-DF2 search for a saddle and its ends in our DFT code, with the learned potential PET-MAD choosing the steps (93 atoms): 1,899 s on 16 vCPUs (Intel Xeon).", "rev-vdW-DF2 relaxation of a slab in our DFT code (84 atoms): 22 s on 16 vCPUs (AMD EPYC).", "rev-vdW-DF2 single point on a slab in our DFT code, with a search for lower electronic states, 3 runs (84 to 93 atoms): 16 to 946 s each on 16 vCPUs (AMD EPYC, Intel Xeon).", "r²SCAN+rVV10 single point on a slab in our DFT code, with a search for lower electronic states, 2 runs (84 to 93 atoms): 87 to 1,826 s each on 16 vCPUs (AMD EPYC, Intel Xeon).", "optB88-vdW single point on a slab in our DFT code, with a search for lower electronic states, 2 runs (84 to 93 atoms): 23 to 209 s each on 16 vCPUs (AMD EPYC).", "RPBE single point on a slab in our DFT code, with a search for lower electronic states, 2 runs (84 to 93 atoms): 21 to 197 s each on 16 vCPUs (AMD EPYC, Intel Xeon).", "searches for saddles and their ends with a learned potential, and not DFT (93 atoms): 8 s on one shared H100.", "rev-vdW-DF2 force constants of an adsorbate by finite differences in our DFT code, 2 runs (93 atoms): 1,731 to 3,361 s each on 16 vCPUs (Intel Xeon)."]}